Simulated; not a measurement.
{"formula": "InF3", "space_group": "Pnma", "property": "orbital make-up of the electronic states", "method": {"name": "r²SCAN, with Löwdin's projections of the states", "program": "our DFT code", "known_error": "In our tests on 61 crystals, our DFT code and VASP agreed within 0.05 eV on a centre and 1 point on a share nine times in ten, but another choice of orbitals often changes a share by 10 to 60% of itself, and typically moves a centre by 0.1 eV, or by 0.3 for an early metal's d and 0.7 for a metal's p."}, "notes": ["Our DFT code projects the states on free atoms' orbitals, made orthogonal by Löwdin's method, and our own script averages over energy, so counts and shares are approximate.", "A shell's centre is the mean energy of the middle 80% of its filled states, over all its element's atoms, and its marks are the means around their 10% and 90% points. Its count includes its share of the bonds, so a formally empty shell has one too.", "What a shell has below the lowest energy that is counted, as in the 2s bands of N, O and F, is left out, so its count can be short.", "Energies are from the valence-band top, and states are counted down to −12 eV, or −17 for In 5s. A shell may have gaps between its marks, so its centre is a mean and needn't be a level. Weight in a distant band can pull a mark far out, and the centre too.", "The shares of the highest filled and the lowest empty state are means over any states that are degenerate with them. Those within 0.3 eV can differ, since a flatter band nearby can outweigh that state.", "The rest of the states lies in shells that aren't named, such as most elements' outer s, or in no orbital, as between the atoms.", "These states are calculated without spin–orbit coupling, which would split In 5p.", "The remaining notes are on the crystal's structure and ground state.", "The gap of a halide in r²SCAN is typically 25 to 35% too narrow, by our tests."], "structure": {"cell": {"a": 5.641, "b": 6.826, "c": 4.752}, "sites": [["In", "4c", 0.1319, 0.25, 0.0384], ["F", "4c", 0.4612, 0.25, 0.8524], ["F", "8d", 0.1604, 0.5688, 0.8324]], "relaxed_in": "r²SCAN", "starting_structure": "a calculated one from the Open Quantum Materials Database"}, "values": {"filled_shells": {"In 5s": {"electrons_per_atom": 0.4, "centre_eV": -4.4, "lower_mark_eV": -5.0, "upper_mark_eV": -3.0}, "In 5p": {"electrons_per_atom": 0.5, "centre_eV": -2.77, "lower_mark_eV": -3.9, "upper_mark_eV": -1.6}, "F 2p": {"electrons_per_atom": 5.6, "centre_eV": -1.58, "lower_mark_eV": -3.8, "upper_mark_eV": -0.4}}, "shares_within_0.3_eV_of_the_valence_band_top_percent": {"F 2p": 99, "the rest": 1}, "shares_within_0.3_eV_of_the_conduction_band_bottom_percent": {"In 5s": 71, "F 2p": 7, "In 5p": 3, "the rest": 18}, "shares_of_the_highest_filled_state_percent": {"F 2p": 100}, "shares_of_the_lowest_empty_state_percent": {"In 5s": 76, "F 2p": 5, "the rest": 19}}, "ground_state": {"method": "r²SCAN", "program": "our DFT code", "energy_above_hull_meV_per_atom": 20, "magnetic_order": "none"}, "notes_on_the_results": {"notes": ["The remaining notes are on the crystal's structure and ground state.", "The crystal lies 20 meV per atom above another structure of this formula, a measured one (COD 1535574) in space group R-3c."]}, "run_times": {"this_property": ["Our DFT code, r²SCAN single point with density of states (16 atoms, 120 k-points, 960-point k-mesh for the density of states): 33 s on 16 vCPUs (Intel Xeon)."]}}